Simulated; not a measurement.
{"formula": "LaBi5O9", "space_group": "Cm", "property": "relaxed structure and formation energy", "method": {"name": "r²SCAN", "program": "dft", "known_error": "On layered and molecular crystals in our tests, it missed measured formation enthalpies by 0.09 eV per atom on average, and without dispersion forces made volumes 4% too large. Its competing phases and elements may have used any of our builds. Put on one zero, their energies agreed within 0.13 meV per atom in nine of ten, but about one magnetic run in fifty ended in another state."}, "notes": ["The values with spin–orbit coupling rest on a further run, with no atom moved. All the others leave it out. In our tests on four compounds of Pb, formation energies lay 0.12 eV per atom below measured enthalpies on average without the coupling, and 0.03 below with it.", "The hull is built from a list of measured and predicted phases of these elements, in the same method. Most of those were relaxed by a learned potential and then loosely by DFT, which in a few left the potential's cell as it was.", "Without spin–orbit coupling, which lowers free atoms of Tl, Pb, Bi and Po, the cohesive energy is too high.", "A label such as Bi1 counts that element's sites, in the structure's order.", "The formation energy is relative to double hcp La, rhombohedral Bi and O₂ molecules.", "Our list of phases has no other structure of this formula, so none was compared.", "The gap in r²SCAN is typically 20 to 30% too narrow, by our tests."], "caution": "Some of these results are doubtful; see the notes after them.", "structure": {"cell": {"a": 18.819, "b": 3.968, "c": 6.908, "beta": 97.45}, "sites": [["La", "2a", 0, 0, 0], ["Bi", "2a", 0.1577, 0, 0.3979], ["Bi", "2a", 0.3307, 0, 0.0764], ["Bi", "2a", 0.4778, 0, 0.4919], ["Bi", "2a", 0.6626, 0, 0.8857], ["Bi", "2a", 0.8267, 0, 0.6267], ["O", "2a", 0.0484, 0, 0.3526], ["O", "2a", 0.1464, 0, 0.055], ["O", "2a", 0.2764, 0, 0.7711], ["O", "2a", 0.3619, 0, 0.4539], ["O", "2a", 0.4463, 0, 0.1402], ["O", "2a", 0.5516, 0, 0.8506], ["O", "2a", 0.6541, 0, 0.557], ["O", "2a", 0.8605, 0, 0.9573], ["O", "2a", 0.9445, 0, 0.6534]], "relaxed_in": "r²SCAN", "before_relaxation": {"source": "a calculated one from the Materials Project", "space_group": "Cm", "cell": {"a": 18.785, "b": 3.966, "c": 6.998, "beta": 98.62}, "sites": [["La", "2a", 0, 0, 0], ["Bi", "2a", 0.1568, 0, 0.4021], ["Bi", "2a", 0.3296, 0, 0.0872], ["Bi", "2a", 0.4891, 0, 0.5077], ["Bi", "2a", 0.6662, 0, 0.8747], ["Bi", "2a", 0.823, 0, 0.6151], ["O", "2a", 0.0417, 0, 0.3798], ["O", "2a", 0.1321, 0, 0.0791], ["O", "2a", 0.2372, 0, 0.7988], ["O", "2a", 0.3379, 0, 0.4488], ["O", "2a", 0.4472, 0, 0.129], ["O", "2a", 0.5457, 0, 0.8213], ["O", "2a", 0.6425, 0, 0.5489], ["O", "2a", 0.8497, 0, 0.9503], ["O", "2a", 0.9384, 0, 0.6533]]}}, "values": {"formation_energy_eV_per_atom": -1.637, "energy_above_hull_meV_per_atom": 77, "cohesive_energy_eV_per_atom": 4.36, "band_gap_eV": 1.67, "gap_is_direct": true, "least_direct_gap_eV": 1.67, "density_g_per_cm3": 8.62, "volume_Å3_per_atom": 17.05, "magnetic_order": "none", "formation_energy_with_spin_orbit_eV_per_atom": -1.494, "band_gap_with_spin_orbit_eV": 1.61, "least_direct_gap_with_spin_orbit_eV": 1.61, "dimensions_of_bonding": 2, "is_polar": true, "nearest_neighbours_Å": {"Bi–O": 2.04, "La–O": 2.48}, "neighbours": {"La": "8 O at 2.48 to 2.73 Å [LaO₈ cube]", "Bi1 and Bi4": "4 O at 2.04 to 2.35 Å [BiO₄, with angles of 82 to 122°]", "Bi2": "5 O (4 at 2.16 to 2.25 and 1 at 2.60 Å)", "Bi3": "7 O at 2.16 to 2.68 Å", "Bi5": "6 O at 2.20 to 2.46 Å", "O1": "3 Bi (1 at 2.04 and 2 at 2.64 Å) and 1 La at 2.49 Å", "O2 and O9": "3 Bi at 2.20 to 2.40 Å and 1 La at 2.48 to 2.73 Å", "O3": "3 Bi (1 at 2.22 and 2 at 2.46 Å)", "O4": "4 Bi (1 at 2.16, 2 at 2.45 and 1 at 2.60 Å)", "O5 and O6": "2 Bi (1 at 2.07 to 2.16 and 1 at 2.42 to 2.68 Å) and 2 La at 2.48 to 2.49 Å", "O7": "3 Bi (1 at 2.26 and 2 at 2.27 Å)", "O8": "3 Bi (2 at 2.25 and 1 at 2.29 Å) and 1 La at 2.60 Å"}, "shortest_distances_of_other_pairs_Å": {"Bi–Bi": 3.68, "La–Bi": 3.77, "La–La": 3.97}, "lowest_mixture_of_other_formulas": [{"formula": "Bi2O3", "space_group": "P2_1/c", "share_of_atoms": 0.556, "formation_energy_eV_per_atom": -1.284, "structure_is_from": "the Materials Project"}, {"formula": "La3Bi5O12", "space_group": "I-43m", "share_of_atoms": 0.444, "formation_energy_eV_per_atom": -2.251, "structure_is_by_analogy": true}], "energy_above_that_mixture_meV_per_atom": 77}, "notes_on_the_results": {"notes": ["DFT reaches this structure both by itself and after a learned potential has taken the relaxation's first steps. No distortion of lower symmetry was looked for, except any that an order of spins or orbitals brings, so the crystal may be unstable against one.", "The crystal's relaxation moved far from the starting structure.", "Through its 8 O, La shares edges with 2 La and 10 Bi. Through its 4 to 7 O, each Bi shares edges with 1 to 4 La and 0 to 6 Bi, and corners with 2 to 8 Bi.", "The strongest bonds, judged by their lengths, form layers, and the shortest contact between those is Bi–O at 3.10 Å.", "No moments survive from a start with parallel spins.", "The band gap is direct, at the zone-boundary point k = (0.5, 0.5, −0.5). Here k is in the reciprocal axes of the conventional cell."]}, "run_times": {"relaxation_and_ground_state": ["The learned potential PET-MAD, first guess at the structure, which DFT may not use (15 atoms): 23 s on 4 vCPUs (AMD EPYC).", "r²SCAN single point, 3 runs (15 atoms): from 14 s (25 k-points) to 26 s (36 k-points, spin-polarised) on 4 vCPUs (Intel Xeon), summing to 64 s.", "r²SCAN relaxation, 2 runs (15 atoms): 25 s (36 k-points, 11 steps) and 25 s (160 k-points, 2 steps) on 16 vCPUs (Intel Xeon).", "r²SCAN relaxation, 2 runs (15 atoms, 25 k-points): 21 s (6 steps) and 33 s (10 steps) on 4 vCPUs (Intel Xeon).", "r²SCAN single point with band energies (15 atoms, 36 k-points, bands at 98 k-points): 16 s on 16 vCPUs (AMD EPYC).", "r²SCAN single point with band energies, 2 runs (15 atoms, 36 k-points): 25 s (bands at 41 k-points) and 39 s (bands at 45 k-points) on 4 vCPUs (Intel Xeon).", "r²SCAN+SOC single point with band energies (15 atoms, 25 k-points, bands at 11 k-points): 13 s on 16 vCPUs (AMD EPYC).", "Together these used 35 vCPU-minutes."]}}